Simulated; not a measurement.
{"material": "amorphous SiO₂/largely crystalline HfO₂ with an oxide layer of 50% Dy and 50% Hg", "family": "dipole layers between amorphous silica and largely crystalline hafnia", "design": {"dopant": "Hg", "codopant": "Dy", "share": 50}, "added_cations_1e14_per_cm2": {"Dy": 3.63, "Hg": 3.63}, "method": "Learned potentials made this structure. NEP89 quenched the two films, and PET-MAD relaxed them, and then, with every mass set to 25 u, melted the middle of the stack at 5000 K, held it at 3200 K for 4.5 ps, cooled it to 1400 K in 9 ps and then to 100 K, and relaxed it. r²SCAN in our DFT code at 500 eV (PAW, Γ point, dipole correction) then relaxed it for up to 12 steps, towards 0.12 eV/Å. Atoms tagged 0 stayed where the potentials put them, and those tagged 2 moved as one body. The undoped stacks' and crystalline oxides' values were calculated beforehand in our DFT code, with the same PAW files. A threshold shift is the vacuum step of a blank, which is the same stack with a layer of HfO₂, less this stack's. The learned potential is poor for open 4f shells, so it melted Y in place of Dy, and only the DFT relaxation tells the two apart. There Dy is trivalent, with its 4f electrons held in the core, so their levels are left out of the gap.", "check_against_measurements": "This method missed its check: for six elements, differences between mean shifts were 0.32 V off, where 0.25 was allowed and predicting no change gives 0.44. That supports a large change's direction, and not its size. The other quantities are unchecked. Measured with Dy alone, in other stacks: about −0.25 V from a 1 nm cap, of which an unknown share reached the interface (Van Elshocht et al., Journal of Vacuum Science and Technology B 27, 209, 2009). No measured shift was compared for Hg.", "limits": "There is no silicon channel, gate metal or fixed charge, and the layer was put at the interface by hand. The potentials have no explicit long-range electrostatics. PET-MAD's energies favour large dipoles more than r²SCAN's do, so it probably exaggerates differences between layers. The slab's free faces can set its gap. The melt's height is fixed by an assumed volume for each oxide, which the added thickness mostly repeats.", "note": "This is one small glass. Its step scatters from glass to glass by 0.6 to 1.2 V, depending on the layer, so only the mean of many is a prediction. A state's shares are as our DFT code divides it among the atoms, and another division would give other shares.", "caution": "Some of these results are doubtful; see the notes after them.", "zero_of_the_shifts": "The blank only adds HfO₂ to HfO₂, which should shift nothing, yet its vacuum step lies 0.26 ± 0.05 V from that of the stack with no layer, for an unknown cause. So the zero of these shifts is unsure by about that much, and those from the blank were mostly more negative than the measured ones.", "r2SCAN": {"vacuum_step_hafnia_less_silica_eV": -1.382, "slab_gap_eV": 2.501, "highest_filled_state_shares": {"O": 0.95, "Si": 0.0, "Hf": 0.04, "Hg": 0.0, "Dy": 0.01}, "lowest_empty_state_shares": {"O": 0.52, "Si": 0.03, "Hf": 0.01, "Hg": 0.41, "Dy": 0.03}, "threshold_shift_V": -0.244, "largest_force_left_eV_per_angstrom": 0.267, "dopants": {"Dy": {"effective_coordination_number": 5.59, "oxygen_bond_angstrom": 2.274, "share_of_its_oxygens_on_Si": 0.38, "share_of_its_oxygens_on_Hf": 0.67}, "Hg": {"effective_coordination_number": 2.28, "oxygen_bond_angstrom": 2.059, "share_of_its_oxygens_on_Si": 0.5, "share_of_its_oxygens_on_Hf": 0.25}}, "Si_O_Si_bridges": 41, "oxygens_on_one_Si": 14, "O_O_bonds": 0}, "structure_from_the_learned_potentials": {"cell_angstrom": [10.5, 10.5, 29.0], "elements": "O Si O O O O O O O O O O O Si Si Si O O Si Si O O O O Si Si O Si Si O Si O Si O O O O Si O Si Si O O O Si O O O O O Si O O O O O O O Si O Si O Si O O Si Si Si Si O O O O Hf O O O Hf O O O Hf O O Hf O O Hf Hf O O Hf O O O O Hf O O O O Hf Hf O Hf O Hf Hf O Hf O O O Hf O O Hf O O Hf O O O Hf Hf O Hf O O O O Hf Hf O O Hf O O O O O Hf O O Hg O Hg Dy O O O O Dy Hg Dy Dy O Hg O O O O", "tags": "100110001110111100110010000011100110110001111101011010011110000111001100121121222111221122211111122121222221211212221121221121112212211221112221111111111111111111", "positions_angstrom": [[7.829, 10.484, 11.504], [8.002, 7.991, 6.001], [7.133, 3.147, 7.372], [8.059, 6.456, 9.363], [1.785, 7.338, 10.556], [8.863, 3.274, 5.464], [6.727, 7.056, 5.614], [1.797, 2.548, 8.451], [8.684, 8.238, 12.579], [5.056, 4.37, 12.568], [4.06, 8.641, 10.73], [3.029, 1.208, 6.537], [10.261, 10.277, 12.036], [6.584, 0.78, 10.855], [0.838, 3.483, 11.487], [2.656, 8.397, 11.488], [7.755, 9.486, 5.339], [6.931, 1.698, 5.115], [5.152, 5.634, 11.648], [2.331, 5.488, 16.557], [6.109, 5.636, 7.747], [7.339, 0.576, 7.475], [1.72, 4.636, 10.718], [2.779, 5.827, 8.353], [5.842, 5.8, 6.16], [6.678, 1.872, 8.242], [9.803, 2.257, 7.92], [6.895, 0.259, 5.917], [4.9, 9.07, 9.412], [6.095, 2.112, 15.794], [6.4, 3.638, 16.328], [10.271, 7.116, 8.132], [10.006, 3.238, 6.601], [1.504, 1.974, 11.815], [3.81, 1.525, 14.5], [5.298, 10.439, 5.919], [6.16, 5.359, 10.414], [1.004, 0.5, 11.277], [10.113, 4.796, 7.047], [2.876, 5.554, 6.753], [8.895, 7.682, 8.79], [7.078, 1.947, 9.8], [8.127, 2.648, 14.051], [2.664, 7.968, 13.095], [8.998, 9.404, 11.463], [10.3, 3.094, 10.295], [8.03, 8.326, 7.586], [3.818, 6.019, 10.865], [1.516, 6.285, 6.168], [5.716, 6.922, 12.587], [2.623, 7.898, 14.764], [4.183, 9.732, 8.085], [5.675, 1.282, 12.03], [0.881, 2.665, 5.952], [4.234, 6.1, 6.029], [9.202, 8.744, 9.99], [2.154, 9.928, 11.476], [5.929, 10.182, 9.88], [2.465, 5.911, 10.013], [3.01, 3.944, 6.559], [10.464, 6.344, 6.708], [6.355, 4.455, 5.345], [4.367, 0.51, 7.122], [0.229, 3.938, 12.9], [0.557, 0.659, 9.721], [6.466, 6.298, 9.153], [2.219, 2.569, 6.871], [7.271, 3.165, 5.759], [0.357, 2.141, 9.104], [5.691, 7.711, 9.077], [9.401, 7.14, 5.702], [5.075, 1.674, 8.025], [0.523, 6.825, 20.079], [9.214, 9.994, 23.457], [4.52, 1.359, 17.921], [0.461, 1.74, 20.279], [5.714, 8.53, 22.064], [7.828, 3.148, 18.686], [2.214, 0.753, 21.877], [2.215, 3.278, 22.065], [7.465, 0.787, 23.833], [3.714, 3.105, 18.463], [0.822, 4.851, 16.542], [9.627, 4.26, 18.874], [7.463, 7.412, 22.353], [3.963, 6.038, 23.825], [6.701, 10.119, 15.038], [5.689, 0.634, 19.52], [2.215, 9.995, 23.458], [3.966, 8.846, 23.885], [9.212, 0.747, 21.874], [5.751, 5.802, 19.752], [7.458, 7.233, 20.217], [7.055, 1.305, 18.037], [0.327, 9.79, 19.578], [1.995, 1.798, 18.084], [7.419, 8.476, 18.468], [3.965, 0.788, 23.828], [2.215, 8.528, 22.066], [0.086, 2.388, 15.744], [5.715, 6.004, 21.872], [2.321, 5.81, 19.808], [3.964, 2.163, 22.358], [9.214, 3.273, 22.069], [5.714, 4.747, 23.454], [7.461, 3.597, 23.883], [3.963, 7.414, 22.355], [9.255, 0.529, 19.72], [7.463, 8.846, 23.88], [4.01, 8.427, 18.497], [2.458, 6.624, 17.845], [0.466, 3.594, 23.883], [1.805, 4.083, 19.088], [5.715, 9.996, 23.457], [9.216, 8.525, 22.065], [0.462, 6.036, 23.833], [9.137, 5.976, 19.762], [4.12, 4.678, 19.772], [9.218, 5.997, 21.872], [2.125, 0.466, 19.654], [2.209, 6.002, 21.875], [3.965, 3.597, 23.883], [4.021, 9.868, 19.908], [9.563, 3.807, 14.534], [0.464, 7.408, 22.359], [2.334, 9.443, 18.071], [0.5, 3.174, 17.807], [9.469, 1.827, 18.129], [0.465, 8.844, 23.885], [7.464, 6.038, 23.825], [3.912, 7.194, 20.162], [2.214, 4.746, 23.457], [7.463, 2.16, 22.359], [5.756, 7.084, 18.23], [5.65, 9.537, 17.94], [0.465, 2.16, 22.357], [5.714, 3.28, 22.063], [7.414, 4.729, 19.909], [5.885, 3.86, 17.909], [7.473, 9.865, 19.884], [5.717, 0.754, 21.876], [9.214, 4.745, 23.457], [0.462, 0.785, 23.829], [7.5, 1.965, 20.3], [6.19, 8.74, 13.636], [2.709, 6.322, 15.211], [7.213, 5.943, 13.778], [5.67, 2.665, 13.625], [8.891, 9.672, 17.513], [3.937, 1.952, 20.232], [8.053, 3.552, 16.599], [3.311, 4.228, 16.807], [8.139, 1.077, 16.175], [10.096, 8.059, 14.014], [4.778, 0.254, 16.04], [0.332, 8.476, 17.771], [9.052, 5.717, 14.609], [1.961, 1.992, 14.982], [3.751, 8.791, 15.487], [9.026, 7.156, 18.161], [5.917, 4.594, 15.179], [1.1, 8.348, 15.369]]}, "structure_after_r2SCAN": {"cell_angstrom": [10.5, 10.5, 29.0], "elements": "O Si O O O O O O O O O O O Si Si Si O O Si Si O O O O Si Si O Si Si O Si O Si O O O O Si O Si Si O O O Si O O O O O Si O O O O O O O Si O Si O Si O O Si Si Si Si O O O O Hf O O O Hf O O O Hf O O Hf O O Hf Hf O O Hf O O O O Hf O O O O Hf Hf O Hf O Hf Hf O Hf O O O Hf O O Hf O O Hf O O O Hf Hf O Hf O O O O Hf Hf O O Hf O O O O O Hf O O Hg O Hg Dy O O O O Dy Hg Dy Dy O Hg O O O O", "tags": "100110001110111100110010000011100110110001111101011010011110000111001100121121222111221122211111122121222221211212221121221121112212211221112221111111111111111111", "positions_angstrom": [[7.832, 10.447, 11.531], [8.002, 7.991, 6.001], [7.133, 3.147, 7.372], [8.036, 6.493, 9.424], [1.796, 7.43, 10.478], [8.863, 3.274, 5.464], [6.727, 7.056, 5.614], [1.797, 2.548, 8.451], [8.747, 8.167, 12.449], [4.595, 4.232, 12.294], [4.121, 8.806, 10.708], [3.029, 1.208, 6.537], [10.255, 10.322, 12.033], [6.617, 0.669, 10.751], [0.909, 3.543, 11.419], [2.716, 8.451, 11.406], [7.755, 9.486, 5.339], [6.931, 1.698, 5.115], [5.043, 5.512, 11.522], [2.299, 5.095, 16.034], [6.109, 5.636, 7.747], [7.339, 0.576, 7.475], [1.796, 4.691, 10.666], [2.779, 5.827, 8.353], [5.842, 5.8, 6.16], [6.678, 1.872, 8.242], [9.803, 2.257, 7.92], [6.895, 0.259, 5.917], [4.962, 9.053, 9.356], [6.201, 1.888, 15.264], [6.455, 3.392, 15.866], [10.271, 7.116, 8.132], [10.006, 3.238, 6.601], [1.53, 2.004, 11.743], [3.764, 1.267, 14.194], [5.298, 10.439, 5.919], [6.116, 5.208, 10.344], [1.0, 0.525, 11.252], [10.113, 4.796, 7.047], [2.876, 5.554, 6.753], [8.895, 7.682, 8.79], [7.105, 1.912, 9.791], [8.032, 2.972, 13.467], [2.83, 7.965, 12.977], [9.038, 9.406, 11.422], [10.342, 3.163, 10.255], [8.03, 8.326, 7.586], [3.851, 6.219, 10.737], [1.516, 6.285, 6.168], [5.74, 6.666, 12.504], [2.701, 7.627, 14.581], [4.183, 9.732, 8.085], [5.538, 1.074, 11.807], [0.881, 2.665, 5.952], [4.234, 6.1, 6.029], [9.241, 8.79, 9.935], [2.136, 9.948, 11.483], [6.158, 10.04, 9.702], [2.469, 5.99, 9.966], [3.01, 3.944, 6.559], [10.464, 6.344, 6.708], [6.355, 4.455, 5.345], [4.367, 0.51, 7.122], [0.344, 4.025, 12.82], [0.52, 0.675, 9.712], [6.457, 6.249, 9.165], [2.219, 2.569, 6.871], [7.271, 3.165, 5.759], [0.357, 2.159, 9.096], [5.628, 7.626, 9.08], [9.401, 7.14, 5.702], [5.075, 1.674, 8.025], [0.54, 6.503, 19.48], [9.238, 9.625, 22.884], [4.583, 1.048, 17.388], [0.489, 1.431, 19.662], [5.738, 8.161, 21.49], [7.859, 2.806, 18.211], [2.238, 0.384, 21.304], [2.239, 2.91, 21.492], [7.488, 0.418, 23.26], [3.736, 2.764, 17.942], [0.812, 4.396, 16.009], [9.662, 3.894, 18.383], [7.487, 7.043, 21.78], [3.986, 5.669, 23.252], [6.885, 9.863, 14.641], [5.732, 0.263, 18.982], [2.238, 9.626, 22.885], [3.989, 8.477, 23.312], [9.236, 0.379, 21.301], [5.771, 5.452, 19.164], [7.463, 6.88, 19.648], [7.084, 0.964, 17.469], [0.366, 9.416, 19.183], [2.059, 1.416, 17.539], [7.447, 8.12, 17.924], [3.988, 0.419, 23.255], [2.238, 8.159, 21.493], [-0.059, 1.991, 15.268], [5.739, 5.636, 21.299], [2.368, 5.471, 19.252], [3.988, 1.794, 21.785], [9.238, 2.904, 21.496], [5.738, 4.378, 22.881], [7.485, 3.229, 23.31], [3.986, 7.045, 21.782], [9.279, 0.114, 19.161], [7.487, 8.477, 23.307], [4.062, 8.094, 17.824], [2.386, 6.244, 17.293], [0.489, 3.226, 23.31], [1.845, 3.731, 18.566], [5.739, 9.628, 22.884], [9.24, 8.156, 21.492], [0.485, 5.667, 23.26], [9.149, 5.617, 19.206], [4.141, 4.328, 19.241], [9.241, 5.628, 21.299], [2.186, 0.08, 19.128], [2.232, 5.633, 21.302], [3.989, 3.228, 23.31], [4.102, 9.505, 19.31], [9.551, 3.751, 14.318], [0.488, 7.039, 21.786], [2.319, 9.083, 17.652], [0.528, 2.735, 17.383], [9.458, 1.472, 17.628], [0.489, 8.476, 23.312], [7.487, 5.67, 23.252], [3.946, 6.841, 19.544], [2.238, 4.377, 22.883], [7.487, 1.792, 21.786], [5.8, 6.719, 17.629], [5.732, 9.211, 17.386], [0.488, 1.791, 21.784], [5.738, 2.911, 21.49], [7.441, 4.386, 19.407], [5.928, 3.54, 17.446], [7.486, 9.497, 19.359], [5.741, 0.385, 21.303], [9.238, 4.376, 22.884], [0.486, 0.416, 23.256], [7.513, 1.581, 19.746], [6.278, 8.487, 13.332], [2.666, 5.999, 14.727], [7.32, 5.744, 13.607], [5.465, 2.592, 13.258], [8.991, 9.357, 17.128], [3.944, 1.58, 19.679], [8.104, 3.322, 16.144], [3.324, 3.878, 16.28], [8.281, 0.762, 15.723], [10.174, 7.827, 13.837], [4.94, 0.017, 15.571], [0.388, 8.043, 17.442], [9.152, 5.717, 14.491], [1.86, 1.631, 14.572], [3.838, 8.348, 15.491], [9.008, 6.766, 17.598], [5.888, 4.423, 14.825], [1.199, 8.097, 15.166]]}, "notes_on_the_results": {"known_limit": "Where our DFT code holds a lanthanide's 4f shell in the core, it uses pslibrary's PAW files with an added f projector. That projector was set by agreement with VASP, so a repeat in VASP isn't wholly independent. "}, "run_times": ["melt and quench of 2 cells with the learned potential PET-MAD, 64 runs (162 atoms): 2,277 to 5,205 s each on 4 vCPUs (AMD EPYC, Intel Xeon).", "r²SCAN relaxation in our DFT code, 122 runs (162 atoms): 187 to 1,549 s each on 16 vCPUs (AMD EPYC, Intel Xeon).", "HSE06 single point in our DFT code, 3 runs (162 atoms): 560 to 1,473 s each on 16 vCPUs (AMD EPYC, Intel Xeon)."]}